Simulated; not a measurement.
{"formula": "ScAlO3", "space_group": "Pnma", "property": "relaxed structure and ground state", "method": {"name": "BEEF-vdW", "program": "VASP 6.6.1", "in_general": "The crystal is relaxed with density functional theory in VASP, a plane-wave PAW code, using BEEF-vdW, a nonlocal van der Waals functional that was trained on molecules, solids and surfaces, with spin. DFT starts from a learned potential's guess (PET-MAD or PET-OMat) where that lies near the starting structure, and from the starting structure too where the guess goes far. A few collinear magnetic orders are tried wherever a moment survives, and the relaxation keeps the starting symmetry unless such an order lowers it. All this is at 0 K, for perfectly ordered crystals, without zero-point energy, spin–orbit coupling or a Hubbard U. VASP gives the energies, forces and stresses, and our own optimiser moves the atoms and the cell, with the stress corrected for the finite cutoff."}, "values": {"volume_Å3_per_atom": 9.59, "density_g_per_cm3": 4.15, "formation_energy_eV_per_atom": -3.277, "band_gap_eV": 4.66, "least_direct_gap_eV": 4.75, "magnetic_order": "none"}, "structure": {"cell": {"a": 5.257, "b": 7.328, "c": 4.978}, "sites": [["Sc", "4c", 0.0663, 0.25, 0.4781], ["Al", "4a", 0, 0, 0], ["O", "4c", 0.4536, 0.25, 0.6228], ["O", "8d", 0.1955, 0.563, 0.6928]], "relaxed_in": "BEEF-vdW", "starting_structure": "a measured one from the Crystallography Open Database", "before_relaxation": {"space_group": "Pnma", "cell": {"a": 5.231, "b": 7.2, "c": 4.936}, "sites": [["Sc", "4c", 0.0701, 0.25, 0.4794], ["Al", "4a", 0, 0, 0], ["O", "4c", 0.455, 0.25, 0.6201], ["O", "8d", 0.1941, 0.5611, 0.6909]]}}, "measured": ["Measured at 293 K: a = 5.231 Å, b = 7.200 Å and c = 4.936 Å (Yamanaka et al., Journal of Mineralogical and Petrological Sciences 95, 182, 2000; COD 1544886). The relaxed volume is 3.1% larger. In the measured cell, the relaxed fractional coordinates put every atom within 0.03 Å of its measured place."], "notes_on_the_results": {"notes": ["Relaxed ScAlO₃: space group Pnma, 20 atoms in the primitive cell, 9.59 Å³ per atom, 4.15 g/cm³", "Neighbours: Sc has 8 O (6 at 2.07 to 2.34 and 2 at 2.62 Å) [1 more O at 3.05 Å]. Al has 6 O (2 at 1.90, 2 at 1.92 and 2 at 1.95 Å) [AlO₆ octahedron]. O1 has 2 Al at 1.95 Å and 2 Sc at 2.07 and 2.16 Å. O2 has 2 Al at 1.90 and 1.92 Å (143° apart) and 3 Sc (1 at 2.12, 1 at 2.34 and 1 at 2.62 Å). The shortest Sc–Al distance is 2.93 Å, Sc–Sc 3.47 Å and Al–Al 3.62 Å.", "Formation energy: −3.277 eV per atom, from hcp Sc (space group P6_3/mmc, ferromagnetic in BEEF-vdW, unlike the real metal), fcc Al (space group Fm-3m) and O₂ molecules.", "Magnetism: no moments survive from a start with parallel spins.", "Band gap (BEEF-vdW): 4.66 eV, indirect, from Γ to a point near k = (0, 0, 0.43). The least direct gap is 4.75 eV, at Γ. Here k is in the reciprocal axes of the conventional cell."]}, "run_times": {"this_calculation": ["VASP, BEEF-vdW single point, 2 runs (20 atoms): 38 s (24 k-points, spin-polarised, light settings) and 89 s (96 k-points) on 32 vCPUs.", "The learned potential PET-OMat, finite-difference Hessian to precondition DFT's relaxation (20 atoms): 9 s on 4 vCPUs (Intel Xeon).", "VASP, BEEF-vdW relaxation (20 atoms, 24 k-points, 3 steps): 72 s on 32 vCPUs (Intel Xeon).", "VASP, BEEF-vdW single point with band energies (20 atoms, 72 k-points, bands at 109 k-points): 3.4 min on 32 vCPUs (AMD EPYC).", "Together these used 3.6 vCPU-hours."]}}